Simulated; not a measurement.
{"formula": "K4Tb3ErS8", "space_group": "R-3m", "property": "relaxed structure and formation energy", "method": {"name": "r²SCAN+rVV10", "program": "our DFT code"}, "notes": ["A learned potential took the relaxation's first steps, and DFT finished it. No distortion of lower symmetry was looked for, except any that an order of spins or orbitals brings, so the crystal may be unstable against one.", "The hull is built from a list of measured and predicted phases of these elements, in the same method. Most of those were relaxed by a learned potential and then loosely by DFT, which in a few left the potential's cell as it was.", "A label such as K1 counts that element's sites, in the structure's order.", "The formation energy is relative to bcc K, hcp Tb (taken without spin, though weak 5d moments would lower that metal by about 20 meV per atom in r²SCAN with 4f frozen), hcp Er (taken without spin, though weak 5d moments would lower that metal by about 20 meV per atom in r²SCAN with 4f frozen) and orthorhombic S₈.", "Our list of phases has no other structure of this formula, so none was compared.", "Tb and Er are calculated as trivalent, with their 4f electrons held in the core, so those moments and levels are left out. Their PAW files are pslibrary's, regenerated with an added f projector that was set by agreement with VASP.", "Holding 4f in the core leaves false steps in formation energy from one lanthanide to the next. The energy above the hull mostly cancels these steps. A frozen 4f shell overstates the lanthanides' contraction. In our r²SCAN tests against measured cells, insulators' volumes were typically 2% too large with Pr or Nd and 1 to 2% too small with Dy to Tm, against 0.5% too large with Y, La or Lu.", "The gap in r²SCAN+rVV10 is usually too narrow, but the 4f levels that are left out, above all Pr's and Tb's, can really lie inside a wide gap, and make the real one narrower still."], "caution": "Some of these results are doubtful; see the notes after them.", "values": {"formation_energy_eV_per_atom": -2.203, "energy_above_hull_meV_per_atom": 1, "band_gap_eV": 2.6, "density_g_per_cm3": 4.31, "volume_Å3_per_atom": 25.46, "magnetic_order_without_4f_moments": "none", "dimensions_of_bonding": 3, "is_polar": false, "nearest_neighbours_Å": {"Er–S": 2.74, "Tb–S": 2.76, "K–S": 3.16}, "neighbours": {"K1": "6 S at 3.18 Å [KS₆ octahedron, angles 79 to 101°]", "K2": "6 S at 3.16 Å [KS₆ octahedron, angles 78 to 102°]", "Tb": "6 S at 2.76 Å [TbS₆ octahedron, angles 85 to 95°]", "Er": "6 S at 2.74 Å [ErS₆ octahedron, angles 87 to 93°]", "S1": "3 Tb at 2.76 Å and 3 K at 3.16 Å", "S2": "1 Er at 2.74 Å, 2 Tb at 2.76 Å and 3 K (2 at 3.16 and 1 at 3.18 Å)"}, "lowest_mixture_of_other_formulas": [{"formula": "KTbS2", "space_group": "R-3m", "share_of_atoms": 0.75, "formation_energy_eV_per_atom": -2.202, "structure_is_from": "the Materials Project"}, {"formula": "KErS2", "space_group": "R-3m", "share_of_atoms": 0.25, "formation_energy_eV_per_atom": -2.207, "structure_is_from": "the Materials Project"}], "energy_above_that_mixture_meV_per_atom": 1}, "structure": {"cell": {"a": 8.046, "c": 21.801}, "sites": [["K", "3a", 0, 0, 0], ["K", "9e", 0.5, 0, 0], ["Tb", "9d", 0.5, 0, 0.5], ["Er", "3b", 0, 0, 0.5], ["S", "6c", 0, 0, 0.2352], ["S", "18h", 0.1651, 0.8349, 0.568]], "relaxed_in": "r²SCAN+rVV10", "before_relaxation": {"source": "a calculated one from the Alexandria database", "space_group": "R-3m", "cell": {"a": 8.114, "c": 22.111}, "sites": [["K", "3a", 0, 0, 0], ["K", "9e", 0.5, 0, 0], ["Tb", "9d", 0.5, 0, 0.5], ["Er", "3b", 0, 0, 0.5], ["S", "6c", 0, 0, 0.2343], ["S", "18h", 0.1652, 0.8348, 0.5672]]}}, "notes_on_the_results": {"notes": ["Through its 6 S, Tb shares edges with 4 Tb and 2 Er. Through its 6 S, Er shares edges with 6 Tb. That count leaves out K.", "No moments survive from a start with parallel spins.", "Whether the band gap is direct is left open, since the calculated cell is nearly 4 copies of a smaller one, whose bands it folds together."], "on_the_method": {"known_error": "On compounds with a large volume per atom in our tests, it missed measured formation enthalpies by 0.06 eV per atom and volumes by 1.7% on average. Its competing phases and elements may have used any of our builds. Put on one zero, their energies agreed within 0.13 meV per atom in nine of ten, but about one magnetic run in fifty ended in another state."}}, "run_times": {"relaxation_and_ground_state": ["The learned potential PET-OMat, first guess at the structure, which DFT may not use (16 atoms): 10 s on 4 vCPUs (Intel Xeon).", "Our DFT code, r²SCAN+rVV10 single point, 2 runs (16 atoms): 21 s (100 k-points) and 27 s (3×3×3 k-mesh, spin-polarised) on 4 vCPUs (Intel Xeon).", "Our DFT code, r²SCAN+rVV10 relaxation (16 atoms, 3×3×3 k-mesh, 5 steps): 10 s on 16 vCPUs (Intel Xeon).", "Our DFT code, r²SCAN+rVV10 single point with band energies (16 atoms, 3×3×3 k-mesh, bands at 35 k-points): 8 s on 16 vCPUs (Intel Xeon).", "Our DFT code, r²SCAN+rVV10 single point with band energies (16 atoms, 3×3×3 k-mesh, bands at 3 k-points): 17 s on 4 vCPUs (Intel Xeon).", "Together these used 9.8 vCPU-minutes."]}}